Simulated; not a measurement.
{"formula": "Ca2CoPt4Ge3", "space_group": "P-4m2", "property": "altermagnetism and spin splitting", "method": {"name": "r²SCAN", "program": "dft", "known_error": "Its classing of a given order agreed with a second analysis for all 137 antiferromagnets in our tests, so it is as sure as the calculated order and structure."}, "notes": ["The values leave out spin–orbit coupling.", "The remaining notes are on the crystal's structure and ground state.", "r²SCAN puts the magnetic metals Cr, Fe and Co too low in energy beside many of their compounds, so one that has been made can seem unstable, most of all where that element is among its competing phases.", "r²SCAN can give a metal moments that are too large, or that the real one lacks, and can choose the wrong order."], "caution": "The crystal's structure or ground state is in some doubt; see the notes after the results.", "structure": {"cell": {"a": 4.157, "c": 10.542}, "sites": [["Ca", "2g", 0, 0.5, 0.2444], ["Co", "1a", 0, 0, 0], ["Pt", "1c", 0.5, 0.5, 0.5], ["Pt", "1d", 0, 0, 0.5], ["Pt", "2g", 0, 0.5, 0.8669], ["Ge", "1b", 0.5, 0.5, 0], ["Ge", "2g", 0, 0.5, 0.6379]], "relaxed_in": "r²SCAN", "starting_structure": "a calculated one from the Alexandria database"}, "values": {"is_altermagnet": false, "largest_spin_moment_within_a_sphere_μB": 2.07}, "ground_state": {"method": "r²SCAN", "program": "dft", "energy_above_hull_meV_per_atom": 44, "magnetic_order": "antiferromagnetic", "kind_of_order_is_decided_in_this_method": false}, "notes_on_the_results": {"notes": ["In the calculated order, spins are parallel out to 9.30 Å, and opposed in all of the Co–Co pairs at 10.54 Å and in all at 11.33 Å. The real crystal's pattern can be another.", "It isn't an altermagnet, since a translation takes one spin's atoms to the other's, which makes the two spins' bands the same at every k-point. None of the orders that were searched is one.", "The remaining notes are on the crystal's structure and ground state.", "The magnetic order is undecided, since the lowest states are too close to rank with confidence."]}}